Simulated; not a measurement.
{"formula": "Ta2RuPtSn2", "space_group": "I-42d", "property": "Mössbauer parameters", "of": {"nucleus": "99Ru"}, "method": {"name": "r²SCAN", "program": "dft", "known_error": "In our tests its isomer shifts missed 11 measured ones by 0.06 mm/s on average, of a range of 1.9."}, "notes": ["The parameters are for atoms at rest. Velocities are for the γ ray of 89.4 keV. The coupling is eQVzz, for the excited level's tabulated quadrupole moment Q of +231 mb (Stone, IAEA, INDC(NDS)-0833, 2021).", "The isomer shift is against Ru metal, from the density at the nucleus by a straight line that is fitted to the measured shifts of 11 sites. Four of those are complex ions, which we calculated in salts of our own choice. We haven't compared this nucleus's calculated couplings with measured ones.", "Spin–orbit coupling is left out, which can move the gradients at and beside Ta, Pt and Sn. In our tests it moved some heavy elements' by next to nothing, and Bi's in Bi₂Se₃ by over half.", "The remaining notes are on the crystal's structure and ground state.", "In an intermetallic compound, boride, carbide or silicide of a transition metal, the gap in r²SCAN can be too wide as well as too narrow."], "structure": {"cell": {"a": 6.205, "c": 12.374}, "sites": [["Ta", "8d", 0.2424, 0.25, 0.125], ["Ru", "4a", 0, 0, 0], ["Pt", "4b", 0, 0, 0.5], ["Sn", "8d", 0.7547, 0.25, 0.125]], "relaxed_in": "r²SCAN", "starting_structure": "a calculated one from the Open Quantum Materials Database"}, "values": {"sites": {"Ru": {"isomer_shift_mm_per_s": -0.05, "quadrupole_coupling_mm_per_s": 0.08, "Vzz_1e21_V_per_m2": 1.04, "asymmetry": 0, "Vzz_axis": "along c"}}}, "ground_state": {"method": "r²SCAN", "program": "dft", "energy_above_hull_meV_per_atom": 0, "magnetic_order": "none"}, "notes_on_the_results": {"notes": ["By Löwdin's projections, Ru's d orbitals hold 7.47 electrons, and dxy + dx²−y² − (dxz + dyz)/2 − dz² is +0.03, with z along the axis of Vzz. These counts move charge from anions to cations, so they compare only between sites with like neighbours, and to about 0.03 electron. A positive imbalance makes Vzz more positive, but uneven p orbitals, which aren't counted, often outweigh it."]}, "run_times": {"this_property": ["r²SCAN single point with electric field gradients (12 atoms, 144 k-points): 17 s on 4 vCPUs (AMD EPYC).", "r²SCAN single point (12 atoms, 144 k-points): 24 s on 4 vCPUs (AMD EPYC).", "Together these used 2.7 vCPU-minutes."]}}